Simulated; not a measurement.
{"formula": "ScHf3N4", "space_group": "Pm-3m", "property": "surface energy and work function", "of": {"face": "(2 1 0)", "terminations": ["half a plane of Hf2N2, with ScHfN2 at 1.01 Å beneath it as cut", "half a plane of Hf2N2, with ScHfN2 at 1.01 Å beneath it as cut"]}, "method": {"name": "r²SCAN on a slab", "program": "dft", "known_error": "In our r²SCAN tests, work functions were 0.2 eV too low on average and up to 0.7 (37 faces of 16 crystals), and five elements' mean surface energies within 21% of measurement; compounds' are untested."}, "notes": ["The surface stress is rough: in our test on one face of a metal, it went from 0.8 to 1.9 N/m with the mesh and the thickness.", "The cut leaves half of one plane on each side, and a face that ends in a whole plane can have very different values.", "The cut breaks 22.0 Hf–Hf (3.19 Å), 22.0 Sc–Hf (3.19 Å), 19.8 Hf–N (2.26 Å) and 6.6 Sc–N (2.26 Å) bonds per nm², for the two new faces together.", "The slab's two sides end in the same planes, but their atoms may lie differently, so its energy and stress are their means, and any pair of numbers has one for each.", "The slab is bare and stoichiometric. A learned potential (PET-OMat) chose its cut and starting positions, from which r²SCAN relaxed it, with its middle held. A reconstruction may have been missed, and no other thickness was tried.", "The values leave out spin–orbit coupling."], "structure": {"cell": {"a": 4.513}, "sites": [["Sc", "1a", 0, 0, 0], ["Hf", "3c", 0, 0.5, 0.5], ["N", "1b", 0.5, 0.5, 0.5], ["N", "3d", 0.5, 0, 0]], "relaxed_in": "r²SCAN", "starting_structure": "a calculated one from the Alexandria database", "slab": {"atoms": 48, "thickness_A": 12.1, "surface_cell": {"a": 4.51, "b": 10.09, "gamma": 90.0}}}, "values": {"mean_surface_energy_J_per_m2": 2.46, "work_function_eV": [2.52, 2.72], "mean_tensile_surface_stress_averaged_over_directions_N_per_m": 2.1, "outer_atoms_move_out_from_slab_middle_A": [{"Hf": -0.16, "N": -0.01}, {"Hf": -0.16, "N": -0.04}]}, "ground_state": {"method": "r²SCAN", "program": "dft", "energy_above_hull_meV_per_atom": 7, "magnetic_order": "none"}, "notes_on_the_results": {"notes": ["Another cut of this face gives 2.39 J/m², as the mean of its two sides."]}, "run_times": {"this_property": ["The learned potential PET-OMat, first guess at the structure, which DFT may not use (8 atoms): 10 s on 4 vCPUs (AMD EPYC).", "The learned potential PET-OMat, screening and relaxations of candidate slabs, 3 runs (at most 112 atoms): from 26 s to 41 s (both of those: 1 face) on 16 vCPUs (AMD EPYC), summing to 1.8 min.", "r²SCAN relaxation in a fixed cell (24 atoms, 64 k-points, cell with vacuum, 6 steps): 53 s on 4 vCPUs (Intel Xeon 6975P-C).", "r²SCAN single point, 2 runs: 14 s (8 atoms, 2,160 k-points) and 2.2 min (24 atoms, 144 k-points, cell with vacuum) on 4 vCPUs.", "r²SCAN relaxation in a fixed cell, 3 runs (cell with vacuum): from 48 s (32 atoms, 48 k-points, 6 steps) to 2.3 min (48 atoms, 32 k-points, 7 steps) on 16 vCPUs (AMD EPYC), summing to 5.1 min.", "r²SCAN single point, 3 runs (cell with vacuum): from 50 s (32 atoms, 108 k-points) to 2.4 min (48 atoms, 72 k-points) on 16 vCPUs (AMD EPYC), summing to 5.0 min.", "r²SCAN single point, 2 runs (8 atoms): 66 s (2,268 k-points) and 68 s (2,376 k-points) on 4 vCPUs (AMD EPYC).", "Together these used 3.5 vCPU-hours.", "These runs were for 4 cuts of its faces together."]}}